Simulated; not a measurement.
{"formula": "ScB12", "space_group": "Fm-3m", "property": "dilute substitutional solute", "of": {"solute": "Si"}, "method": {"name": "r²SCAN supercell, relaxed in a fixed cell and corrected for its strain", "program": "dft", "known_error": "In pure non-magnetic metals, plain r²SCAN missed 22 measured heats of solution by 0.13 eV on average and up to 0.5, 32 changes of volume by 0.6 Å³ and up to 3.8, with transition metals' the worst, and 18 bindings with a vacancy by 0.07 eV and up to 0.2, and all three heats at saturation were 0.3 to 0.7 eV too high; no compound was checked."}, "notes": ["One atom of Si took the place of one of B or Sc in a supercell of 104 atoms that repeats every 10.5 Å, and the atoms were relaxed in the fixed cell. Each of two unlike sites was calculated.", "Only the kinds of vacancy beside the solute were calculated, and the host's commonest may be another."], "structure": {"cell": {"a": 7.4}, "sites": [["Sc", "4a", 0, 0, 0], ["B", "48i", 0.5, 0.1693, 0.1693]], "relaxed_in": "r²SCAN", "starting_structure": "a measured one from the Crystallography Open Database"}, "values": {"replaces": "B", "heat_of_solution_from_its_element_eV": 1.41, "chemical_potential_of_the_replaced_atom_for_that_heat_from_its_element_eV": -0.02, "heat_of_solution_at_saturation_eV": 1.51, "change_of_volume_Å3_per_solute_atom": 8.1, "strongest_binding_with_a_neighbouring_vacancy_eV": 1.94, "that_vacancy_is_of": "B"}, "ground_state": {"method": "r²SCAN", "program": "dft", "energy_above_hull_meV_per_atom": 0, "magnetic_order": "none"}, "notes_on_the_results": {"notes": ["Its heat of solution on B is 1.41 eV, counted from Si (space group Fd-3m). That is for the growth of the host that favours the solute most, with a chemical potential, counted from the element at 0 K, of −0.02 eV for B, in equilibrium with solid ScB₂ from the Materials Project. The heat would be 3.72 eV on Sc, in the growth that favours each. So those differences needn't be site preferences. The Si prefers the site of B to that of Sc by 2.59 eV where the host is grown poorest in B, and the site of B to that of Sc by 2.28 eV where it is poorest in Sc. At saturation the heat on B is 1.51 eV, with chemical potentials, counted from the elements at 0 K, of −0.10 eV for Si and −0.02 eV for B, in equilibrium with solid ScB₂ from the Materials Project and solid SiB₃ from the Materials Project. The higher the heat at saturation, the less dissolves.", "With the Si on B, relaxing moves the nearest atoms: 5 B by 0.21 Å outwards on average. The Si ends 0.07 Å off the site, and as nearest neighbours has 5 B at 1.89 to 2.00 Å. By the cell's stress and the host's bulk modulus, each atom of Si would swell the crystal by 8.1 Å³, or 105% of a mean atom's volume. For the fixed cell's strain, 0.04 eV has been taken off its energy there. For a large misfit, larger cells changed the heats by up to 0.2 eV in our three tests, and may change them by more. The solute is set against the supercell relaxed without it, which lies 0.06 eV under the undistorted crystal. This state has no moments, and no run started with one on the solute.", "On Sc the Si would change the volume by −0.5 Å³, ends 0.64 Å off the site, and has 8 B at 2.20 to 2.47 Å.", "Its binding energy with a vacancy of B at 1.77 Å is 1.94 eV, so they attract. There the Si, which is on B, moves 0.88 Å towards the empty site, which is 50% of the way. With other neighbours it is 1.62 eV for B at 1.69 Å. Each is counted from the solute and the vacancy in cells of their own, with every cell corrected for its strain. Each cell is also set against the host as that relaxes once the cell's defects are undone. Against the undistorted host, the binding of 1.94 eV would be 1.88 eV. The binding of 1.94 eV is counted from cells with net moments of 0.0 μB for the pair, 0.4 for the lone vacancy and 0.0 for the lone Si, which the real crystal may lack.", "No site between the atoms was calculated. Each cell was relaxed again after the Si, or a lone vacancy's neighbour, had been pushed 0.3 Å off its place, so that no symmetry could hold it. That lowered the cell's energy by 0.04 eV for the lone Si on B, 0.65 eV for the lone Si on Sc and 0.11 eV for the lone vacancy of B, and the results above are for those forms. A lower form may still have been missed. Zero-point motion and the entropy of vibrations are left out."]}, "run_times": {"this_property": ["Choice of a supercell: 2 s on 16 vCPUs (AMD EPYC).", "r²SCAN single point, 3 runs (13 atoms, 12×12×12 k-mesh): 8 to 10 s each on 4 vCPUs (AMD EPYC), summing to 27 s.", "r²SCAN single point, 23 runs: from 14 s (104 atoms, 3×3×3 k-mesh, spin-polarised) to 10 min (104 atoms, 6×6×6 k-mesh) on 16 vCPUs (AMD EPYC), summing to 56 min.", "r²SCAN relaxation in a fixed cell, 19 runs (3×3×3 k-mesh): from 11 s (104 atoms, 4 steps) to 1.9 min (103 atoms, spin-polarised, 6 steps) on 16 vCPUs (AMD EPYC), summing to 17 min.", "Together these used 19 vCPU-hours.", "Its runs, timed or not, include those on the perfect crystal, but not any shared ones behind its elements' energies and its competing phases."]}}